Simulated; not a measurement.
{"formula": "Mn2Co4Zn3", "space_group": "P-3m1", "property": "orbital make-up of the electronic states", "method": {"name": "r²SCAN, with Löwdin's projections of the states", "program": "our DFT code", "known_error": "In our tests on 61 crystals, our DFT code and VASP agreed within 0.05 eV on a centre and 1 point on a share nine times in ten, but another choice of orbitals often changes a share by 10 to 60% of itself, and typically moves a centre by 0.1 eV, or by 0.3 for an early metal's d and 0.7 for a metal's p."}, "notes": ["Our DFT code projects the states on free atoms' orbitals, made orthogonal by Löwdin's method, and our own script averages over energy, so counts and shares are approximate.", "A shell's centre is the mean energy of the middle 80% of its filled states, over all its element's atoms, and its marks are the means around their 10% and 90% points. Its count includes its share of the bonds, so a formally empty shell has one too.", "In our tests against measurement (in arXiv:1505.05245 and arXiv:2007.11150), r²SCAN put the d states of Zn and Cd 1.6 to 3.2 eV too high.", "Energies are from the Fermi level, and states are counted down to −12 eV, or −17 for Zn 3d. A shell may have gaps between its marks, so its centre is a mean and needn't be a level. Weight in a distant band can pull a mark far out, and the centre too.", "Densities of states are of both spins, and are converged to about 5%, except beside narrow peaks and in dips. Those at the Fermi level are averaged over about 0.1 eV, so beside a steep edge they take in its tail.", "The rest of the states lies in shells that aren't named, such as most elements' outer s, or in no orbital, as between the atoms. Most metals' empty p shells aren't projected on, so their neighbours' counts and shares take in part of that weight.", "The remaining notes are on the crystal's structure and ground state.", "r²SCAN puts the magnetic metals Cr, Fe and Co too low in energy beside many of their compounds, so one that has been made can seem unstable, most of all where that element is among its competing phases.", "r²SCAN can give a metal moments that are too large, or that the real one lacks, and can choose the wrong order."], "structure": {"cell": {"a": 4.08, "c": 7.5}, "sites": [["Mn", "2d", "1/3", "2/3", 0.2135], ["Co", "2c", 0, 0, 0.3382], ["Co", "2d", "1/3", "2/3", 0.888], ["Zn", "1a", 0, 0, 0], ["Zn", "2d", "1/3", "2/3", 0.5631]], "relaxed_in": "r²SCAN", "starting_structure": "a calculated one from the Alexandria database"}, "values": {"filled_shells": {"Mn 3d": {"electrons_per_atom": 5.8, "centre_eV": -2.1, "lower_mark_eV": -4.1, "upper_mark_eV": -0.8}, "Co 3d": {"electrons_per_atom": 7.9, "centre_eV": -1.98, "lower_mark_eV": -3.8, "upper_mark_eV": -0.6}, "Zn 3d": {"electrons_per_atom": 9.9, "centre_eV": -7.35, "lower_mark_eV": -7.9, "upper_mark_eV": -6.8}}, "states_at_the_fermi_level_per_eV_per_atom": 0.83, "mean_states_per_eV_per_atom_in_ranges_from_the_fermi_level": {"−1.5 to 0 eV": 1.46, "−0.3 to 0 eV": 0.71, "0 to 0.3 eV": 0.68, "0 to 1.5 eV": 0.39}, "shares_at_the_fermi_level_percent": {"Co 3d": 69, "Mn 3d": 11, "Zn 3d": 1, "the rest": 18}, "states_at_the_fermi_level_per_eV_per_atom_of_its_element": {"Mn 3d": 0.43, "Co 3d": 1.29, "Zn 3d": 0.034}}, "ground_state": {"method": "r²SCAN", "program": "our DFT code", "energy_above_hull_meV_per_atom": 90, "magnetic_order": "ferromagnetic"}, "notes_on_the_results": {"notes": ["Within 1.5 eV of the Fermi level the density of states, per eV and atom and averaged over about 0.1 eV, is highest (2.51) at −1.25 eV. It stays above half of that from −2.43 to −0.73 eV, which reaches beyond those 1.5 eV. Within 1.5 eV of the Fermi level it is lowest (0.18) at +0.75 eV."]}, "run_times": {"this_property": ["Our DFT code, r²SCAN single point with density of states (9 atoms, 500 k-points, 3,249-point k-mesh for the density of states, spin-polarised): 40 s on 16 vCPUs (AMD EPYC)."]}}